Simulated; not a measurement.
{"formula": "Bi4V2O11", "space_group": "Cm", "property": "surface energy and band edges", "of": {"face": "(1 3 -1)", "terminations": ["2 O, with 3 O at 0.52 Å beneath it as cut", "O, with O at 0.11 Å, O at 0.24 Å, O at 0.38 Å and O at 0.66 Å beneath it as cut"]}, "method": {"name": "r²SCAN on a slab", "program": "dft"}, "notes": ["The cut breaks 6.5 Bi–O (2.22 to 2.36 Å) bonds per nm², besides 6.5 Bi–O (2.74 to 2.98 Å) contacts, for the two new faces together.", "The slab's two sides differ, so its energy and stress are their means, and any pair of numbers is in the order of the terminations.", "The slab is bare and stoichiometric. A learned potential (PET-OMat) chose its cut.", "The values leave out spin–orbit coupling.", "The remaining notes are on the crystal's structure and ground state.", "With spin–orbit coupling a gap in r²SCAN is usually too narrow, so it needn't be nearer the real one than the gap without."], "caution": "Some of these results are doubtful; see the notes after them.", "structure": {"cell": {"a": 5.68, "b": 15.153, "c": 5.63, "beta": 92.21}, "sites": [["Bi", "4b", 0, 0.1612, 0], ["Bi", "4b", 0.0706, 0.3238, 0.4774], ["V", "2a", 0.0725, 0, 0.5125], ["V", "2a", 0.502, 0, 0.9422], ["O", "2a", 0.2795, 0, 0.119], ["O", "2a", 0.3731, 0, 0.6435], ["O", "2a", 0.9185, 0, 0.7546], ["O", "4b", 0.132, 0.3988, -0.0022], ["O", "4b", 0.3007, 0.2471, 0.2246], ["O", "4b", 0.3202, 0.2501, 0.7071], ["O", "4b", 0.4914, 0.4023, 0.3817]], "relaxed_in": "r²SCAN", "starting_structure": "a calculated one from the Alexandria database", "slab": {"atoms": 102, "thickness_A": 19.0, "surface_cell": {"a": 7.84, "b": 9.92, "gamma": 101.1}}}, "values": {"mean_surface_energy_J_per_m2": null, "ionisation_energy_eV": null, "electron_affinity_eV": null}, "ground_state": {"method": "r²SCAN", "program": "dft", "energy_above_hull_meV_per_atom": 17, "magnetic_order": "none"}, "notes_on_the_results": {"notes": ["As cut, the slab has an electric field inside, from a polar cut or from charge that passes between its sides, and it wasn't relaxed. Another termination of this face needn't have one. Such a field tilts a slab's levels, and makes its energy depend on its thickness. So its figures are unreliable, and none is given as a value.", "The remaining notes are on the crystal's structure and ground state.", "The crystal's relaxation moved far from the starting structure.", "Such an estimate is often off by about 10 meV per atom. The estimate rests on a structure that a learned potential relaxed, and DFT didn't.", "Another structure of this formula, one from the Materials Project in space group P2_1/c, lies 11 meV per atom below the crystal.", "Without spin–orbit coupling, a wide gap in r²SCAN of an oxide of Bi is typically within about 10% of the measured edge of absorption."], "on_the_method": {"known_error": "None applies, since it gives no value."}}, "run_times": {"this_property": ["The learned potential PET-OMat, first guess at the structure, which DFT may not use (17 atoms): 9 s on 4 vCPUs (AMD EPYC).", "The learned potential PET-OMat, screening and relaxations of candidate slabs, 6 runs (at most 128 atoms): from 1.7 min (1 face) to 15 min (13 faces) on 16 vCPUs (AMD EPYC), summing to 43 min.", "r²SCAN single point, 26 runs: from 15 s (34 atoms, 40 k-points) to 17 min (170 atoms, 28 k-points, cell with vacuum) on 16 vCPUs (AMD EPYC), summing to 77 min.", "r²SCAN single point, 5 runs (17 atoms): from 19 s (56 k-points) to 26 s (72 k-points) on 4 vCPUs (AMD EPYC), summing to 1.9 min.", "r²SCAN relaxation in a fixed cell, 2 runs (2 k-points, cell with vacuum): 64 s (102 atoms, 8 steps) and 2.3 min (170 atoms, 10 steps) on 16 vCPUs (AMD EPYC).", "r²SCAN single point with band energies (170 atoms, 6 k-points, bands at 17 k-points, cell with vacuum): 6.6 min on 16 vCPUs (AMD EPYC).", "r²SCAN single point with band energies, 2 runs (17 atoms, bands at 1 k-point): 11 s (32 k-points) and 12 s (36 k-points) on 4 vCPUs (AMD EPYC).", "HSE06 single point with band energies (17 atoms, 36 k-points, bands at 4 k-points): 29 s on 16 vCPUs (AMD EPYC).", "HSE06 single point (102 atoms, 2 k-points, cell with vacuum): 2.5 min on 16 vCPUs (AMD EPYC).", "Together these used 36 vCPU-hours.", "These runs were for 7 cuts of its faces together."]}}